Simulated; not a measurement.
{"material": "amorphous SiO₂/largely crystalline HfO₂ with an oxide layer of 75% Ge and 25% Ca", "family": "dipole layers between amorphous silica and largely crystalline hafnia", "design": {"dopant": "Ge", "codopant": "Ca", "share": 25}, "added_cations_1e14_per_cm2": {"Ca": 1.81, "Ge": 5.44}, "method": "Learned potentials made this structure. NEP89 quenched the two films, and PET-MAD relaxed them, and then, with every mass set to 25 u, melted the middle of the stack at 5000 K, held it at 3200 K for 4.5 ps, cooled it to 1400 K in 9 ps and then to 100 K, and relaxed it. r²SCAN at 500 eV (PAW, Γ point, dipole correction) then relaxed it for up to 12 steps, towards 0.12 eV/Å. Atoms tagged 0 stayed where the potentials put them, and those tagged 2 moved as one body. The undoped stacks' and crystalline oxides' values were calculated beforehand in the DFT code, with the same PAW files. A threshold shift is the vacuum step of a blank, which is the same stack with a layer of HfO₂, less this stack's.", "check_against_measurements": "This method missed its check: for six elements, differences between mean shifts were 0.32 V off, where 0.25 was allowed and predicting no change gives 0.44. That supports a large change's direction, and not its size. The other quantities are unchecked. No measured shift was compared for Ca. No measured shift was compared for Ge.", "limits": "There is no silicon channel, gate metal or fixed charge, and the layer was put at the interface by hand. The potentials have no explicit long-range electrostatics. PET-MAD's energies favour large dipoles more than r²SCAN's do, so it probably exaggerates differences between layers. The slab's free faces can set its gap. The melt's height is fixed by an assumed volume for each oxide, which the added thickness mostly repeats.", "note": "This is one small glass. Its step scatters from glass to glass by 0.6 to 1.2 V, depending on the layer, so only the mean of many is a prediction. A state's shares are as the DFT code divides it among the atoms, and another division would give other shares.", "zero_of_the_shifts": "The blank only adds HfO₂ to HfO₂, which should shift nothing, yet its vacuum step lies 0.26 ± 0.05 V from that of the stack with no layer, for an unknown cause. So the zero of these shifts is unsure by about that much, and those from the blank were mostly more negative than the measured ones. This layer's mean shift is negative from the blank and positive from the stack with no layer, so the calculation doesn't show which way it moves a threshold.", "threshold_shift_of_all_cells_V": {"mean": -0.26, "standard_error": 0.087, "cells": 128, "mean_from_the_stack_with_no_layer": 0.005}, "r2SCAN": {"vacuum_step_hafnia_less_silica_eV": -0.29, "slab_gap_eV": 3.453, "highest_filled_state_shares": {"O": 0.95, "Si": 0.0, "Hf": 0.05, "Ge": 0.0, "Ca": 0.0}, "lowest_empty_state_shares": {"O": 0.57, "Si": 0.01, "Hf": 0.13, "Ge": 0.26, "Ca": 0.02}, "threshold_shift_V": -1.37, "largest_force_left_eV_per_angstrom": 0.05, "dopants": {"Ca": {"effective_coordination_number": 5.01, "oxygen_bond_angstrom": 2.399, "share_of_its_oxygens_on_Si": 0.17, "share_of_its_oxygens_on_Hf": 0.75}, "Ge": {"effective_coordination_number": 4.36, "oxygen_bond_angstrom": 1.796, "share_of_its_oxygens_on_Si": 0.05, "share_of_its_oxygens_on_Hf": 0.76}}, "Si_O_Si_bridges": 46, "oxygens_on_one_Si": 4, "O_O_bonds": 0}, "structure_from_the_learned_potentials": {"cell_angstrom": [10.5, 10.5, 29.0], "elements": "O O O O O O Si O O O O Si O Si O O O O O O Si Si O O O Si O O Si Si O O Si O O O Si Si O O O Si O Si O Si O O O O O Si Si Si O O Si Si O Si O Si O Si O O O Si O O O Si O Hf Hf O O Hf O Hf Hf O O Hf O O Hf O O O O O Hf Hf Hf O O O O O O Hf O Hf O O O Hf O Hf O Hf Hf Hf O O Hf O O O O O O Hf O O O O O O O O Hf O O O Hf Hf O O Hf Hf O O O O O Ge O Ge Ca O O O O O O Ge O O O Ge Ca Ge Ge O", "tags": "0111001010010010101010111001010000101100101101000110011100100100110111011222112211222222211111112221222212221112211111212111122211211221212221111111111111111111111111", "positions_angstrom": [[5.513, 0.102, 5.58], [9.693, 0.638, 9.885], [10.377, 6.52, 12.228], [6.174, 6.862, 10.377], [1.048, 9.253, 6.343], [4.401, 6.578, 8.468], [4.312, 3.214, 9.623], [0.268, 1.223, 5.539], [8.136, 0.385, 12.01], [9.171, 1.807, 7.525], [7.974, 6.078, 5.41], [3.305, 2.016, 12.005], [6.774, 4.021, 6.389], [9.333, 6.546, 8.152], [6.854, 9.553, 15.268], [2.059, 8.61, 8.657], [9.535, 8.828, 11.121], [5.366, 3.629, 8.47], [9.272, 6.603, 9.781], [2.837, 3.448, 9.03], [5.153, 7.646, 9.401], [8.251, 4.642, 6.189], [4.716, 4.284, 10.764], [7.937, 7.022, 12.211], [4.295, 2.975, 12.911], [6.03, 10.327, 8.594], [4.247, 4.987, 6.426], [6.378, 0.224, 10.12], [10.263, 1.562, 8.677], [2.516, 8.593, 10.179], [8.074, 7.434, 7.598], [4.642, 2.486, 6.171], [9.298, 1.867, 5.905], [9.106, 3.44, 5.467], [0.166, 0.327, 12.422], [2.879, 0.58, 6.079], [6.632, 0.81, 11.628], [1.389, 6.151, 11.734], [4.71, 0.629, 8.053], [7.489, 8.835, 5.484], [2.749, 0.841, 13.047], [4.408, 0.924, 6.463], [1.752, 7.341, 10.744], [1.639, 10.174, 12.592], [7.22, 0.104, 7.54], [5.527, 3.656, 12.028], [5.75, 8.758, 8.357], [9.016, 5.047, 7.578], [2.831, 7.26, 6.523], [1.917, 2.607, 11.426], [2.104, 9.868, 11.067], [1.318, 0.357, 6.459], [1.547, 7.996, 7.25], [1.566, 3.482, 10.095], [4.349, 5.55, 15.051], [1.265, 4.914, 10.714], [7.268, 7.373, 6.164], [4.265, 6.544, 6.846], [5.42, 7.273, 12.947], [5.257, 3.793, 6.858], [1.049, 0.831, 7.996], [6.393, 6.506, 11.947], [5.643, 7.14, 6.204], [7.098, 10.354, 5.928], [4.166, 1.822, 10.579], [4.113, 8.441, 10.35], [0.276, 7.023, 7.532], [9.521, 10.436, 11.332], [6.403, 4.942, 12.434], [0.258, 2.954, 9.334], [8.124, 0.929, 5.267], [9.281, 7.244, 11.275], [9.396, 4.73, 19.883], [0.464, 1.985, 23.303], [0.465, 7.24, 23.301], [5.717, 3.138, 23.724], [9.393, 3.726, 17.036], [3.731, 7.147, 14.073], [9.218, 8.39, 23.726], [9.216, 9.825, 22.197], [4.115, 0.474, 19.604], [8.988, 9.928, 19.999], [2.21, 8.388, 23.727], [7.464, 7.241, 23.306], [7.464, 0.736, 21.716], [3.964, 0.736, 21.714], [2.215, 4.574, 22.204], [5.715, 8.389, 23.733], [9.215, 5.947, 23.674], [7.639, 8.125, 18.276], [4.788, 1.104, 15.348], [3.381, 1.274, 17.875], [5.797, 8.561, 17.537], [2.042, 9.141, 18.306], [7.358, 0.635, 19.4], [9.364, 7.243, 19.738], [7.468, 3.462, 21.909], [3.965, 5.987, 21.719], [0.468, 5.979, 21.721], [8.844, 10.358, 17.571], [0.466, 3.453, 21.912], [3.964, 7.238, 23.305], [5.712, 0.698, 23.671], [2.214, 9.823, 22.196], [5.557, 1.904, 19.253], [0.465, 8.703, 21.903], [2.217, 5.946, 23.675], [5.716, 4.578, 22.2], [2.254, 4.911, 20.059], [3.969, 6.099, 19.687], [8.28, 1.486, 15.168], [5.714, 9.826, 22.202], [9.218, 4.576, 22.203], [7.268, 6.505, 19.705], [7.291, 4.778, 15.092], [6.853, 3.071, 16.791], [2.821, 5.166, 16.442], [5.777, 9.962, 20.129], [2.213, 3.135, 23.732], [9.388, 9.141, 15.123], [3.965, 3.461, 21.915], [0.191, 8.243, 17.783], [5.539, 7.456, 19.309], [5.219, 1.903, 17.206], [2.234, 7.372, 19.317], [9.214, 0.695, 23.67], [3.966, 8.709, 21.916], [0.464, 0.729, 21.718], [2.34, 7.05, 15.701], [1.608, 9.877, 16.409], [7.464, 5.988, 21.722], [9.645, 3.797, 14.625], [0.723, 8.336, 15.466], [9.215, 3.137, 23.729], [5.713, 5.947, 23.674], [5.707, 5.062, 20.141], [7.465, 1.992, 23.299], [0.634, 6.063, 19.47], [7.464, 8.71, 21.915], [2.213, 0.693, 23.668], [3.964, 1.988, 23.3], [5.861, 5.034, 16.486], [2.228, 10.166, 19.968], [4.257, 3.598, 16.631], [5.643, 0.151, 12.746], [1.572, 3.81, 15.625], [4.278, 8.972, 14.767], [0.031, 4.735, 15.892], [3.99, 9.222, 18.131], [8.221, 3.256, 15.544], [2.46, 1.462, 15.737], [1.605, 8.952, 13.66], [4.194, 5.807, 17.751], [6.198, 7.049, 16.294], [6.3, 0.09, 17.618], [10.133, 6.437, 15.458], [8.284, 2.332, 19.187], [9.24, 8.765, 18.678], [7.396, 5.21, 18.138], [2.464, 6.107, 12.908], [0.958, 5.366, 17.563], [8.361, 10.383, 15.863], [7.982, 7.04, 14.757], [8.532, 3.894, 18.595], [5.396, 10.243, 14.448], [6.564, 2.442, 11.699]]}, "structure_after_r2SCAN": {"cell_angstrom": [10.5, 10.5, 29.0], "elements": "O O O O O O Si O O O O Si O Si O O O O O O Si Si O O O Si O O Si Si O O Si O O O Si Si O O O Si O Si O Si O O O O O Si Si Si O O Si Si O Si O Si O Si O O O Si O O O Si O Hf Hf O O Hf O Hf Hf O O Hf O O Hf O O O O O Hf Hf Hf O O O O O O Hf O Hf O O O Hf O Hf O Hf Hf Hf O O Hf O O O O O O Hf O O O O O O O O Hf O O O Hf Hf O O Hf Hf O O O O O Ge O Ge Ca O O O O O O Ge O O O Ge Ca Ge Ge O", "tags": "0111001010010010101010111001010000101100101101000110011100100100110111011222112211222222211111112221222212221112211111212111122211211221212221111111111111111111111111", "positions_angstrom": [[5.513, 0.102, 5.58], [9.717, 0.629, 9.871], [10.4, 6.513, 12.214], [6.259, 6.852, 10.284], [1.048, 9.253, 6.343], [4.401, 6.578, 8.468], [4.312, 3.253, 9.622], [0.268, 1.223, 5.539], [8.205, 0.464, 11.985], [9.171, 1.807, 7.525], [7.974, 6.078, 5.41], [3.349, 2.12, 11.988], [6.774, 4.021, 6.389], [9.333, 6.546, 8.152], [7.168, 9.764, 15.079], [2.059, 8.61, 8.657], [9.566, 8.848, 11.104], [5.366, 3.629, 8.47], [9.301, 6.606, 9.769], [2.837, 3.448, 9.03], [5.176, 7.634, 9.389], [8.251, 4.642, 6.189], [4.715, 4.343, 10.741], [7.978, 7.083, 12.157], [4.353, 3.057, 12.893], [6.03, 10.327, 8.594], [4.247, 4.987, 6.426], [6.433, 0.281, 10.08], [10.263, 1.562, 8.677], [2.551, 8.647, 10.167], [8.074, 7.434, 7.598], [4.642, 2.486, 6.171], [9.298, 1.867, 5.905], [9.106, 3.44, 5.467], [0.263, 0.294, 12.388], [2.879, 0.58, 6.079], [6.707, 0.893, 11.567], [1.436, 6.204, 11.731], [4.71, 0.629, 8.053], [7.489, 8.835, 5.484], [2.822, 0.937, 13.007], [4.408, 0.924, 6.463], [1.709, 7.503, 10.84], [1.781, 10.239, 12.509], [7.22, 0.104, 7.54], [5.566, 3.735, 11.994], [5.75, 8.758, 8.357], [9.016, 5.047, 7.578], [2.831, 7.26, 6.523], [1.956, 2.731, 11.446], [2.238, 10.01, 10.965], [1.318, 0.357, 6.459], [1.547, 7.996, 7.25], [1.569, 3.545, 10.087], [4.601, 5.843, 14.889], [1.338, 5.033, 10.612], [7.268, 7.373, 6.164], [4.265, 6.544, 6.846], [5.435, 7.458, 12.729], [5.257, 3.793, 6.858], [1.049, 0.831, 7.996], [6.439, 6.581, 11.88], [5.643, 7.14, 6.204], [7.098, 10.354, 5.928], [4.196, 1.875, 10.574], [4.134, 8.41, 10.341], [0.276, 7.023, 7.532], [9.578, 10.449, 11.33], [6.412, 5.034, 12.398], [0.265, 2.955, 9.351], [8.124, 0.929, 5.267], [9.335, 7.262, 11.251], [9.775, 5.06, 19.659], [0.864, 2.346, 23.085], [0.865, 7.601, 23.083], [6.117, 3.5, 23.506], [9.724, 3.967, 16.819], [3.82, 7.375, 13.931], [9.618, 8.751, 23.508], [9.616, 10.186, 21.979], [4.506, 0.792, 19.412], [9.384, 10.258, 19.782], [2.61, 8.749, 23.509], [7.864, 7.603, 23.088], [7.864, 1.097, 21.498], [4.364, 1.097, 21.496], [2.615, 4.935, 21.986], [6.115, 8.75, 23.516], [9.615, 6.309, 23.457], [8.021, 8.428, 18.01], [5.066, 1.292, 15.163], [3.724, 1.54, 17.68], [6.161, 8.84, 17.26], [2.451, 9.485, 18.086], [7.751, 0.946, 19.171], [9.733, 7.574, 19.529], [7.868, 3.823, 21.692], [4.365, 6.348, 21.501], [0.868, 6.34, 21.504], [9.226, 10.662, 17.361], [0.866, 3.814, 21.694], [4.364, 7.599, 23.088], [6.112, 1.059, 23.453], [2.614, 10.184, 21.978], [5.941, 2.2, 18.996], [0.865, 9.064, 21.685], [2.618, 6.307, 23.458], [6.116, 4.94, 21.982], [2.645, 5.262, 19.853], [4.363, 6.449, 19.478], [8.616, 1.726, 14.932], [6.114, 10.188, 21.984], [9.618, 4.938, 21.985], [7.654, 6.813, 19.464], [7.642, 5.028, 14.858], [7.188, 3.316, 16.54], [3.15, 5.387, 16.326], [6.174, 10.287, 19.905], [2.613, 3.496, 23.514], [9.69, 9.378, 14.963], [4.365, 3.822, 21.697], [0.563, 8.536, 17.584], [5.925, 7.772, 19.046], [5.565, 2.153, 16.97], [2.622, 7.69, 19.045], [9.614, 1.056, 23.452], [4.366, 9.071, 21.699], [0.864, 1.09, 21.5], [2.601, 7.284, 15.638], [1.939, 10.165, 16.191], [7.864, 6.349, 21.504], [10.01, 4.031, 14.416], [0.983, 8.553, 15.42], [9.615, 3.498, 23.511], [6.113, 6.308, 23.456], [6.107, 5.413, 19.934], [7.865, 2.353, 23.081], [1.017, 6.384, 19.271], [7.864, 9.071, 21.697], [2.613, 1.054, 23.45], [4.364, 2.349, 23.082], [6.192, 5.274, 16.255], [2.627, 10.466, 19.768], [4.591, 3.823, 16.374], [5.702, 0.2, 12.632], [1.91, 4.041, 15.466], [4.607, 9.061, 14.816], [0.371, 4.956, 15.718], [4.387, 9.528, 17.914], [8.564, 3.505, 15.311], [2.744, 1.761, 15.592], [1.916, 8.98, 13.52], [4.588, 5.98, 17.582], [6.576, 7.255, 16.104], [6.703, 0.376, 17.361], [10.441, 6.659, 15.332], [8.668, 2.641, 18.987], [9.601, 9.083, 18.473], [7.76, 5.483, 17.911], [2.532, 6.149, 12.88], [1.276, 5.589, 17.405], [8.657, 10.646, 15.677], [8.336, 7.261, 14.608], [8.911, 4.199, 18.391], [5.628, 10.369, 14.357], [6.611, 2.525, 11.64]]}, "run_times": ["melt and quench of 2 cells with the learned potential PET-MAD, 64 runs (166 atoms): 2,285 to 4,811 s each on 4 vCPUs (AMD EPYC, Intel Xeon).", "r²SCAN relaxation, 128 runs (166 atoms): 95 to 694 s each on 16 vCPUs (AMD EPYC, Intel Xeon).", "HSE06 single point, 4 runs (166 atoms): 393 to 558 s each on 16 vCPUs (AMD EPYC)."]}